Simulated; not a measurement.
{"formula": "LaGaOS2", "space_group": "Pbcm", "property": "point defect", "of": {"defect": "La vacancy"}, "method": {"name": "DD-RSH-CAM supercell at one k-point, with the atoms held where r²SCAN left them after a search in PBEsol, and corrected for its size", "program": "VASP 6.6.1, with our DFT code for the band gap and the permittivities, and pydefect 0.10.1 for the correction"}, "notes": ["Charges from +3 to −3 were calculated, in a supercell of 80 atoms whose images lie 11.6 Å apart. There, at one mean-value k-point, away from Γ, VASP relaxed 52 defect structures with PBEsol, and then, with r²SCAN, the best at each charge that the defect held. A relaxation stops, often at its first step in the second functional, once it is predicted to gain under 4 meV more in the first or 8 meV in the second, and that gain is counted. One that runs out of steps may have up to 50 meV left. The size correction (after Kumagai and Oba) uses a static permittivity of 16 to 33 by axis.", "At a charge of −1 or above, the vacancy's holes can bond the anions around it in many ways. So further starting structures brought those anions together, or moved one towards the empty site. The most promising new structures, if any, were also relaxed in r²SCAN, and count where it finds them clearly lower. A still lower one isn't ruled out. Much of the conduction-band bottom lies on La, whose 4f levels r²SCAN misplaces, so the defect's levels are less sure than usual.", "In our tests on nine oxides of Zn, Cd or main-group metals, DD-RSH-CAM's gap was always wider than the measured one, by 0.7 eV on average. So this gap may be too wide, and levels may lie nearer one edge or both than is given.", "The remaining notes are on the crystal's structure and ground state.", "A real form can lie above another if it is made at high pressure or temperature. DFT can also misrank two forms, as r²SCAN puts rutile above anatase, and hcp Co above bcc.", "The gap in r²SCAN is typically 20 to 30% too narrow, by our tests."], "values": {"host_band_gap_eV": 3.42, "stable_charges": null, "transition_levels": [{"charges": "+3/+1", "above_valence_band_eV": null, "below_conduction_band_eV": null}, {"charges": "+1/-1", "above_valence_band_eV": null, "below_conduction_band_eV": null}, {"charges": "-1/-3", "above_valence_band_eV": 1.4, "below_conduction_band_eV": 2.02}]}, "structure": {"cell": {"a": 5.791, "b": 11.51, "c": 5.574}, "sites": [["La", "4d", 0.1501, 0.1075, 0.25], ["Ga", "4d", 0.4815, 0.8351, 0.25], ["O", "4c", 0.3758, 0.25, 0], ["S", "4d", 0.0999, 0.8452, 0.25], ["S", "4d", 0.3427, 0.5096, 0.25]], "relaxed_in": "r²SCAN", "starting_structure": "a calculated one from the Materials Project"}, "ground_state": {"method": "r²SCAN", "program": "our DFT code", "energy_above_hull_meV_per_atom": 13, "magnetic_order": "none"}, "notes_on_the_results": {"notes": ["VASP then ran DD-RSH-CAM on six of the defect's structures and on the perfect cell, with the atoms held. Those are the states that were stable in r²SCAN or might become so, and the hybrid hasn't tested any other charge. The valence-band top is the perfect cell's highest level, moved by r²SCAN's step from its k-point to the true top, and the gap of 3.4 eV is DD-RSH-CAM's by our DFT code. DD-RSH-CAM's share of exact exchange falls from 100% at short range to 16% at long range, which is the inverse of the crystal's electronic permittivity, and is half way between at 0.4 Å.", "As the Fermi level rises through the gap, the defect's charge seems to go from +3 to +1, then −1, then −3. (+3/+1) isn't settled: at a charge of +2, its electron might trap itself in so polar a crystal, and no distortion that would trap it was calculated. Whatever that state's energy, the charges +3 and +1 cross 0.83 eV above the valence-band top and 2.59 eV below the conduction-band bottom. The charge of +1 may not be stable at all, since the state at a charge of +2 may lie lower. (+1/−1) isn't settled: at a charge of 0, its hole might trap itself in so polar a crystal, and no distortion that would trap it was calculated. Whatever that state's energy, the charges +1 and −1 cross 1.06 eV above the valence-band top and 2.36 eV below the conduction-band bottom, so the acceptor level is at least that deep. The charge of +1 may not be stable at all, since the state at a charge of 0 may lie lower. (−1/−3) lies 1.40 eV above the valence-band top and 2.02 eV below the conduction-band bottom. It takes more than one electron at once (negative U), and there the charge −2 lies 0.40 eV higher.", "Counting from the valence-band top, the study from r²SCAN's energies, in HSE06's gap of 3.0 eV, has (+3/+1) unsettled at 0.52 eV; (+1/−1) unsettled at 0.77 eV; (−1/−3) at 1.10 eV. That puts (−1/−3) 1.93 eV below HSE06's conduction-band bottom.", "At a charge of −3, its 2 nearest O (at first 2.52 Å away) move about 0.2 Å outwards, and its 2 nearest S (at first 3.03 to 3.07 Å away) move about 0.1 Å outwards. At a charge of −1, its 2 nearest O (at first 2.52 Å away) move about 0.2 Å outwards, and its 2 nearest S (at first 3.03 to 3.07 Å away) move about 0.15 Å outwards, and two S have formed a bond of 2.09 Å. At a charge of +1, its 2 nearest O (at first 2.52 Å away) move about 0.2 Å outwards, and its 2 nearest S (at first 3.03 to 3.07 Å away) move about 0.1 Å outwards, and 4 atoms have between them formed 2 S–S bonds of 2.10 Å. At a charge of +3, its 2 nearest O (at first 2.52 Å away) move by 0.1 to 0.3 Å outwards, and its 2 nearest S (at first 3.03 to 3.07 Å away) move about 0.05 Å outwards, and 6 atoms have between them formed 3 S–S bonds of 2.10 Å.", "The remaining notes are on the crystal's structure and ground state.", "The crystal lies 13 meV per atom above another structure of this formula, one built by analogy with a form of LaGaOSe₂, in space group Pca2_1."], "on_the_method": {"known_error": "This sort of defect wasn't checked systematically, but donors' levels deeper than 0.1 eV were 0.4 eV from measured ones on average, and anion vacancies' 0.2 eV."}}, "run_times": {"this_property": ["Our DFT code, r²SCAN DFPT permittivity and Born charges with their ground state (20 atoms, 48 k-points, further k-points of its own for the field's response): 25 s on 16 vCPUs (AMD EPYC).", "Our DFT code, RPA@r²SCAN dielectric matrix at one q-point with its ground state (20 atoms, 2 k-points, 1,550 empty bands, 150 eV screening cutoff): 52 s on 16 vCPUs (Intel Xeon).", "Our DFT code, DD-RSH-CAM single point (20 atoms, 24 k-points): 1.8 min on 16 vCPUs (Intel Xeon).", "Our DFT code, DD-RSH-CAM's screened stand-in single point with band energies (20 atoms, 24 k-points, bands at 3 k-points): 5.0 min on 16 vCPUs (Intel Xeon).", "Our DFT code, r²SCAN single point (20 atoms, 24 k-points): 19 s on 4 vCPUs (Intel Xeon).", "Our DFT code, HSE06 single point with band energies (20 atoms, 24 k-points, bands at 3 k-points): 2.1 min on 16 vCPUs (AMD EPYC).", "Our DFT code, r²SCAN single point with band energies (20 atoms, 64 k-points, bands at 4 k-points): 35 s on 4 vCPUs (Intel Xeon).", "Our DFT code, r²SCAN DFPT Γ-point phonons, permittivity and Born charges with their ground state (20 atoms, 48 k-points, further k-points of its own for the field's response): 75 s on 16 vCPUs (AMD EPYC).", "pydefect, finite-size charge corrections, 72 runs: 2 to 4 s each on 4 vCPUs, summing to 3.0 min.", "Its runs, timed or not, include those on the perfect crystal, and the semilocal search for the defect's structures."]}}